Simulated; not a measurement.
{"step": "HCN* → CH* + N*", "face": "NiSi₂(111)", "about": "Part of a network of reactions for the thermal atomic layer deposition of NiSi2 on itself. The slab was cut from the crystal at rev-vdW-DF2's lattice (a = 5.437 Å), and is 10.9 Å thick, with its lowest 50% of atoms held and Si outermost. In rev-vdW-DF2 it had the lowest surface energy of 18 endings of 9 low-index faces that aren't polar, each in its smallest cell, at chemical potentials midway between those of the film's equilibria with its two neighbouring solids. In rev-vdW-DF2's tests of this slab with Cl, CO and an adatom, a finer k-mesh than the energies' moved an energy of adsorption by up to 0.02 eV (2.5%), a wider cell (where the site was the same) by 0.009 eV (1.1%), and more held layers by 0.01 eV (1.2%), where the percentages are of those energies' mean size.", "method": "Plane-wave PAW DFT in our DFT code. rev-vdW-DF2 made the structures and vibrations, from starts that learned potentials proposed, and r²SCAN+rVV10, optB88-vdW and RPBE are single points on those structures. optB88-vdW is close kin to rev-vdW-DF2, so their agreement shows little, and RPBE has no dispersion, so it binds large fragments too weakly. A star marks what is adsorbed. Each fragment is alone in its cell on a clean face, where a film that grows is crowded and rough. Energies are electronic, with no zero-point energy unless they say so. The slab is Ni36Si72, with its lowest 54 atoms held, in a cell of 1.15 nm² by 25 Å, with a dipole correction. Its k-mesh is 2×2 shifted for structures and 3×3 shifted for energies, which are extrapolated from a Gaussian smearing of 0.2 eV. Each energy had a search for lower electronic states. rev-vdW-DF2's also tested for a magnet, and the other methods have spin only where it found one. Wavenumbers are with the slab held still, so by the reduced mass the stretch of a bond to one of its atoms is too low, by up to about half where that atom is much the lighter. Reactants and products are each at their lowest found, and apart, from runs that aren't among those timed here. Free molecules and solids were relaxed in rev-vdW-DF2 too, in cells and meshes of their own, and each method has one cutoff for them and the slab. Atoms count as bonded within 1.22 times the sum of their covalent radii plus 0.1 Å, and hollows of different stacking aren't told apart.", "search": "The learned potential PET-MAD began 18 scans and 40 guesses with the bonds half made, and refined the lowest, which it also tried at 24 other places. Another learned potential climbed from 32 copies of the lowest tops. DFT tried 3 of the lowest paths, and a lower one may exist. Moves between sites and conformers are taken to be faster than the step. One calculator jumped between all these structures, which is the likely cause of any warning on its trajectory's energy.", "known_errors": ["Against 15 barriers of small molecules on Ru, Rh, Ir and NiAl, derived from measurements (three are those of functionals that match molecular beams, one of them RPBE), the mean absolute error was 0.41 eV (46% of the mean size) in rev-vdW-DF2, 0.50 (55%) in r²SCAN+rVV10, 0.35 (39%) in optB88-vdW and 0.16 (18%) in RPBE. On average rev-vdW-DF2 put the 7 from the gas 0.56 eV (77%) too low, the 5 splittings on the surface 0.29 eV (31%) too low and the 3 recombinations 0.28 eV (22%) too high. In rev-vdW-DF2, 29 differences between them of over 0.2 eV (0.87 on average) were 58% off, and 86% had the right sign. So rev-vdW-DF2 missed our pass mark (0.2 eV and 25%, with differences under 50% off and 85% right in sign). RPBE met it. Trends between faces are barely tested. No measured case had a halogen, a precursor or a large ligand, or was on Mo or a silicide.", "A random 162 steps were searched again on PET-MAD alone, about three times as hard and from another seed. In rev-vdW-DF2 its top was over 0.1 eV lower (about 14% of a typical barrier) in 24, and that much higher in 11. Only 10 of the lower ones were converged saddles that lead to the products, and those were at most 0.5 eV lower.", "As a test of the program alone, VASP made r²SCAN+rVV10 single points on the same structures for 1099 steps of smaller fragments without spin. Its barriers differed from our DFT code's by a mean 0.004 eV (0.6% of their mean size), and by at most 0.03."], "outcome": "On the lowest proposed path DFT couldn't converge this step's saddle, so the barrier is only an estimate, which may be too high or too low. The top is no stationary point: DFT relaxed it with its reacting coordinates held where PET-MAD's path was highest, and with springs on any other bond within the adsorbate that was about to part. ", "reaction_energy_eV": {"rev-vdW-DF2": 0.88, "r²SCAN+rVV10": 1.17, "optB88-vdW": 0.76, "RPBE": 0.97, "range": "0.41 eV, 43% of their mean size (0.41 eV without RPBE)", "signs": "agree"}, "in_rev-vdW-DF2": {"apart": {"HCN*": "C to 1 Si; N to 1 Si", "CH*": "C to 1 Ni and 2 Si", "N*": "N to 1 Ni and 2 Si"}, "at_the_top": {"bonds_to_the_slab_Å": {"C1–Si(s)": [1.91, 2.08], "C1–Ni(s)": [2.0], "N3–Si(s)": [1.83, 1.84], "N3–Ni(s)": [2.19]}, "own_bonds_Å": {"C1–H2": 1.1}, "bader_charge_e": -2.55, "bader_charges_e": {"C1": -1.1, "H2": 0.09, "N3": -1.54}, "work_function_eV": {"clean": 4.74, "with_it": 4.76}, "d_band_centre_of_the_bonded_atoms_when_clean_eV": -2.67, "largest_move_of_a_slab_atom_Å": 0.48, "wavenumbers_cm-1": "317i 253 402 431 488 543 724 877 3029", "structure_Å": "C1 0.00 0.00 1.00; H2 0.35 -0.05 2.04; N3 -0.97 1.91 1.06; Ni(s) 0.88 -0.30 -0.78; Si(s) -1.07 -1.31 0.12; Si(s) 0.69 1.83 0.27; Ni(s) -1.03 2.93 -0.87; Si(s) -2.63 1.73 0.31"}}, "notes": ["No barrier was sought between the gas and its adsorbed state."], "run_times": ["a search for a fragment's poses with the learned potential PET-MAD (111 atoms): 345 s on 16 vCPUs (AMD EPYC).", "a search for a step's saddles with the learned potential PET-MAD (111 atoms): 1,006 s on 16 vCPUs (Intel Xeon).", "rev-vdW-DF2 search for a saddle and its ends in our DFT code, with the learned potential PET-MAD choosing the steps, 2 runs (111 atoms): 1,160 to 2,429 s each on 16 vCPUs (AMD EPYC, Intel Xeon).", "rev-vdW-DF2 relaxation of a slab in our DFT code (108 atoms): 33 s on 16 vCPUs (AMD EPYC).", "rev-vdW-DF2 single point on a slab in our DFT code, with a search for lower electronic states, 3 runs (108 to 111 atoms): 17 to 292 s each on 16 vCPUs (AMD EPYC).", "r²SCAN+rVV10 single point on a slab in our DFT code, with a search for lower electronic states, 2 runs (108 to 111 atoms): 141 to 172 s each on 16 vCPUs (AMD EPYC).", "optB88-vdW single point on a slab in our DFT code, with a search for lower electronic states, 2 runs (108 to 111 atoms): 29 to 182 s each on 16 vCPUs (AMD EPYC, Intel Xeon).", "RPBE single point on a slab in our DFT code, with a search for lower electronic states, 2 runs (108 to 111 atoms): 36 to 65 s each on 16 vCPUs (AMD EPYC).", "searches for saddles and their ends with a learned potential, and not DFT (111 atoms): 20 s on one shared H100.", "rev-vdW-DF2 force constants of an adsorbate by finite differences in our DFT code (111 atoms): 216 s on 16 vCPUs (AMD EPYC)."]}